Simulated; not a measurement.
{"series": "The ions of FeIₙ(CO), in the gas", "what_changes": "the number of I ligands, n", "about": "These values are gathered from the members' own records, and the series may have further members that aren't given here. A pair of members is compared in the methods that have both. The methods disagree on it if two put it in opposite orders, each by more than any stated margin, and it's otherwise too close to tell if one is within that margin. Signs are counted likewise. A percentage is null where the mean size is within the margin. Agreement between methods doesn't show that they're right.", "quantities": [{"quantity": "the vertical ionisation energy, in eV", "methods_and_checks": ["Single points in PySCF, in a triple-zeta basis with diffuse functions (quadruple zeta for CCSD(T)), on ωB97X-D3(BJ) structures, with a shared spin–orbit shift and, unless the value is vertical, zero-point energy. A member may never have been made. The check that follows covers only the members that are marked as within it. On 24 measured vertical ionisation energies of transition metals' compounds (d⁰ and d¹⁰ halides and oxides, metallocenes and two carbonyls), ωB97M-V is off by a mean of 0.22 eV (2.3%), which passes the limit of 5% that was set beforehand, as do its trends."], "members": [{"member": "Fe(CO)", "note": "The methods disagree on the spin of Fe(CO): in CCSD(T) the triplet, at the anion's structure, is 0.06 eV below the relaxed quintet that is given, in electronic energy. The methods disagree on the spin of Fe(CO): the triplet is lower in ωB97M-V, by up to 0.18 eV. The relaxed Fe(CO) is taken as the quintet in every method.", "ωB97M-V": 6.32, "PBE0-D3(BJ)": 6.69, "r²SCAN-D4": 6.99, "B2GP-PLYP-D3(BJ)": 6.58, "CCSD(T)": 6.65}, {"member": "FeI(CO)", "ωB97M-V": 8.44, "PBE0-D3(BJ)": 8.33, "r²SCAN-D4": 8.37, "B2GP-PLYP-D3(BJ)": 8.79, "CCSD(T)": 8.39}, {"member": "FeI2(CO)", "note": "ωB97M-V is 0.48 eV from CCSD(T) for this value, so the main value is unsure.", "ωB97M-V": 9.22, "PBE0-D3(BJ)": 8.8, "r²SCAN-D4": 8.49, "B2GP-PLYP-D3(BJ)": 8.98, "CCSD(T)": 8.74}], "agreement": {"margin": 0.05, "all methods": {"on_each_member's_sign": {"agree": 3, "disagree": 0}, "on_each_pair's_order": {"agree": 3, "disagree": 0}}, "PBE0-D3(BJ) against ωB97M-V": {"on_each_member's_sign": {"agree": 3, "disagree": 0}, "on_each_pair's_order": {"agree": 3, "disagree": 0}, "mean_difference": -0.0533, "mean_absolute_difference_as_percent_of_the_mean_size": 3.8, "mean_absolute_difference_in_changes_between_members_as_percent_of_their_mean_size": 27.2}, "r²SCAN-D4 against ωB97M-V": {"on_each_member's_sign": {"agree": 3, "disagree": 0}, "on_each_pair's_order": {"agree": 3, "disagree": 0}, "mean_difference": -0.0433, "mean_absolute_difference_as_percent_of_the_mean_size": 6.1, "mean_absolute_difference_in_changes_between_members_as_percent_of_their_mean_size": 48.3}, "B2GP-PLYP-D3(BJ) against ωB97M-V": {"on_each_member's_sign": {"agree": 3, "disagree": 0}, "on_each_pair's_order": {"agree": 3, "disagree": 0}, "mean_difference": 0.123, "mean_absolute_difference_as_percent_of_the_mean_size": 3.5, "mean_absolute_difference_in_changes_between_members_as_percent_of_their_mean_size": 20.3}, "CCSD(T) against ωB97M-V": {"on_each_member's_sign": {"agree": 3, "disagree": 0}, "on_each_pair's_order": {"agree": 3, "disagree": 0}, "mean_difference": -0.0667, "mean_absolute_difference_as_percent_of_the_mean_size": 3.6, "mean_absolute_difference_in_changes_between_members_as_percent_of_their_mean_size": 27.9}}}, {"quantity": "the adiabatic ionisation energy, in eV", "methods_and_checks": ["Single points in PySCF, in a triple-zeta basis with diffuse functions (quadruple zeta for CCSD(T)), on ωB97X-D3(BJ) structures, with a shared spin–orbit shift and, unless the value is vertical, zero-point energy. A member may never have been made. Each ion has the lowest form that any start reached. Other isomers weren't searched for, and may lie lower. The check that follows covers only the members that are marked as within it. On 23 measured adiabatic ionisation energies of transition metals' compounds (small oxides, carbonyls, Cp compounds and three monofluorides), ωB97M-V is off by a mean of 0.22 eV (2.9%), which passes the limit of 5% that was set beforehand, as do its trends."], "members": [{"member": "Fe(CO)", "note": "It's within the check. The methods disagree on the spin of Fe(CO): in CCSD(T) the triplet, at the anion's structure, is 0.06 eV below the relaxed quintet that is given, in electronic energy. The methods disagree on the spin of Fe(CO): the triplet is lower in ωB97M-V, by up to 0.18 eV. The relaxed Fe(CO) is taken as the quintet in every method. ωB97M-V is 0.40 eV from CCSD(T) for this value, so the main value is unsure.", "ωB97M-V": 6.3, "PBE0-D3(BJ)": 6.71, "r²SCAN-D4": 7.06, "B2GP-PLYP-D3(BJ)": 6.6, "CCSD(T)": 6.7}, {"member": "FeI(CO)", "ωB97M-V": 8.02, "PBE0-D3(BJ)": 8.15, "r²SCAN-D4": 8.43, "B2GP-PLYP-D3(BJ)": 8.35, "CCSD(T)": 8.06}, {"member": "FeI2(CO)", "note": "FeI2(CO)⁺ has 1 new I–I contact at a bonding distance (3.16 Å). So this value isn't comparable with an intact ion's. In r²SCAN-D4 and CCSD(T) the adiabatic ionisation energy is above the vertical one, by up to 0.29 eV in electronic energy, which a method's own lowest structures and states couldn't give. These are single points on ωB97X-D3(BJ)'s, so at least one of the two values is poor there. In ωB97M-V, FeI2(CO)⁺ is a mixture of spins (⟨S²⟩ is 4.52, against 3.75 for a pure quartet), and no energy is corrected for that.", "ωB97M-V": 8.96, "PBE0-D3(BJ)": 8.82, "r²SCAN-D4": 8.81, "B2GP-PLYP-D3(BJ)": 8.91, "CCSD(T)": 8.96}], "agreement": {"margin": 0.05, "all methods": {"on_each_member's_sign": {"agree": 3, "disagree": 0}, "on_each_pair's_order": {"agree": 3, "disagree": 0}}, "PBE0-D3(BJ) against ωB97M-V": {"on_each_member's_sign": {"agree": 3, "disagree": 0}, "on_each_pair's_order": {"agree": 3, "disagree": 0}, "mean_difference": 0.133, "mean_absolute_difference_as_percent_of_the_mean_size": 2.9, "mean_absolute_difference_in_changes_between_members_as_percent_of_their_mean_size": 20.7}, "r²SCAN-D4 against ωB97M-V": {"on_each_member's_sign": {"agree": 3, "disagree": 0}, "on_each_pair's_order": {"agree": 3, "disagree": 0}, "mean_difference": 0.34, "mean_absolute_difference_as_percent_of_the_mean_size": 5.7, "mean_absolute_difference_in_changes_between_members_as_percent_of_their_mean_size": 34.2}, "B2GP-PLYP-D3(BJ) against ωB97M-V": {"on_each_member's_sign": {"agree": 3, "disagree": 0}, "on_each_pair's_order": {"agree": 3, "disagree": 0}, "mean_difference": 0.193, "mean_absolute_difference_as_percent_of_the_mean_size": 2.9, "mean_absolute_difference_in_changes_between_members_as_percent_of_their_mean_size": 14.3}, "CCSD(T) against ωB97M-V": {"on_each_member's_sign": {"agree": 3, "disagree": 0}, "on_each_pair's_order": {"agree": 3, "disagree": 0}, "mean_difference": 0.147, "mean_absolute_difference_as_percent_of_the_mean_size": 1.9, "mean_absolute_difference_in_changes_between_members_as_percent_of_their_mean_size": 15.0}}}, {"quantity": "the adiabatic electron affinity, in eV", "methods_and_checks": ["Single points in PySCF, in a triple-zeta basis with diffuse functions (quadruple zeta for CCSD(T)), on ωB97X-D3(BJ) structures, with a shared spin–orbit shift and, unless the value is vertical, zero-point energy. A member may never have been made. Each ion has the lowest form that any start reached. Other isomers weren't searched for, and may lie lower. The check that follows covers only the members that are marked as within it. On 36 measured adiabatic electron affinities of transition metals' compounds (mostly oxides and carbonyls, with only two halides), ωB97M-V is off by a mean of 0.20 eV (9.8%), which passes the limit of 12% that was set beforehand, as do its trends."], "members": [{"member": "Fe(CO)", "note": "The methods disagree on the spin of Fe(CO): in CCSD(T) the triplet, at the anion's structure, is 0.06 eV below the relaxed quintet that is given, in electronic energy. The methods disagree on the spin of Fe(CO): the triplet is lower in ωB97M-V, by up to 0.18 eV. The relaxed Fe(CO) is taken as the quintet in every method. In ωB97M-V the neutral is 0.14 eV lower at the anion's structure than at its own, so it has a lower form. Its own record has more doubts.", "ωB97M-V": 0.97, "PBE0-D3(BJ)": 0.84, "r²SCAN-D4": 0.89, "B2GP-PLYP-D3(BJ)": 0.72, "CCSD(T)": 1.2}, {"member": "FeI(CO)", "note": "In ωB97M-V, FeI(CO)⁻ is a mixture of spins (⟨S²⟩ is 2.41, against 2.00 for a pure triplet), and no energy is corrected for that.", "ωB97M-V": 1.47, "PBE0-D3(BJ)": 1.41, "r²SCAN-D4": 1.51, "B2GP-PLYP-D3(BJ)": 1.06, "CCSD(T)": 1.72}, {"member": "FeI2(CO)", "note": "In the reference determinant of B2GP-PLYP-D3(BJ), FeI2(CO)⁻ is a mixture of spins (⟨S²⟩ is 4.12, against 3.75 for a pure quartet), which makes B2GP-PLYP-D3(BJ) less sure.", "ωB97M-V": 2.74, "PBE0-D3(BJ)": 2.84, "r²SCAN-D4": 3.1, "B2GP-PLYP-D3(BJ)": 3.03, "CCSD(T)": 2.85}], "agreement": {"margin": 0.05, "all methods": {"on_each_member's_sign": {"agree": 3, "disagree": 0}, "on_each_pair's_order": {"agree": 3, "disagree": 0}}, "PBE0-D3(BJ) against ωB97M-V": {"on_each_member's_sign": {"agree": 3, "disagree": 0}, "on_each_pair's_order": {"agree": 3, "disagree": 0}, "mean_difference": -0.03, "mean_absolute_difference_as_percent_of_the_mean_size": 5.6, "mean_absolute_difference_in_changes_between_members_as_percent_of_their_mean_size": 13.0}, "r²SCAN-D4 against ωB97M-V": {"on_each_member's_sign": {"agree": 3, "disagree": 0}, "on_each_pair's_order": {"agree": 3, "disagree": 0}, "mean_difference": 0.107, "mean_absolute_difference_as_percent_of_the_mean_size": 9.3, "mean_absolute_difference_in_changes_between_members_as_percent_of_their_mean_size": 24.9}, "B2GP-PLYP-D3(BJ) against ωB97M-V": {"on_each_member's_sign": {"agree": 3, "disagree": 0}, "on_each_pair's_order": {"agree": 3, "disagree": 0}, "mean_difference": -0.123, "mean_absolute_difference_as_percent_of_the_mean_size": 18.3, "mean_absolute_difference_in_changes_between_members_as_percent_of_their_mean_size": 39.5}, "CCSD(T) against ωB97M-V": {"on_each_member's_sign": {"agree": 3, "disagree": 0}, "on_each_pair's_order": {"agree": 3, "disagree": 0}, "mean_difference": 0.197, "mean_absolute_difference_as_percent_of_the_mean_size": 11.4, "mean_absolute_difference_in_changes_between_members_as_percent_of_their_mean_size": 7.9}}}, {"quantity": "the peak of the total cross section for ionisation by electrons, in Å²", "methods_and_checks": ["The binary-encounter-Bethe (BEB) model, on PySCF's Hartree–Fock orbitals with its threshold moved to DFT's ionisation energy, or on G₀W₀'s levels from ωB97X-D3(BJ). Both have core potentials beyond Ne. On 1 measured peak cross section of a transition metal's compound, BEB on Hartree–Fock's levels is off by 0.30 Å² (2.0%), but that is too few to judge."], "members": [{"member": "Fe(CO)", "note": "The methods disagree on the spin of Fe(CO): in CCSD(T) the triplet, at the anion's structure, is 0.06 eV below the relaxed quintet that is given, in electronic energy. The methods disagree on the spin of Fe(CO): the triplet is lower in ωB97M-V, by up to 0.18 eV. The relaxed Fe(CO) is taken as the quintet in every method.", "BEB on Hartree–Fock's levels": 6.71, "BEB on G₀W₀'s levels": 7.75}, {"member": "FeI(CO)", "BEB on Hartree–Fock's levels": 10.6, "BEB on G₀W₀'s levels": 12.0}, {"member": "FeI2(CO)", "BEB on Hartree–Fock's levels": 15.6, "BEB on G₀W₀'s levels": 17.0}], "agreement": {"BEB on G₀W₀'s levels against BEB on Hartree–Fock's levels": {"on_each_member's_sign": {"agree": 3, "disagree": 0}, "on_each_pair's_order": {"agree": 3, "disagree": 0}, "mean_difference": 1.28, "mean_absolute_difference_as_percent_of_the_mean_size": 11.7, "mean_absolute_difference_in_changes_between_members_as_percent_of_their_mean_size": 4.0}}}, {"quantity": "the mean static electronic polarisability, in Å³", "methods_and_checks": ["ωB97M-V without its VV10 term, in PySCF, with all electrons in x2c-TZVPPall and diffuse functions. The polarisability is the electronic part alone, from the dipole in small static fields. The check that follows covers only the members that are marked as within it. On 16 measured polarisabilities (of hydrides, halides, three metallocenes and OsO4), ωB97M-V is off by a mean of 0.31 Å³ (3.6%), which passes the limit of 6% that was set beforehand, as do its trends."], "members": [{"member": "Fe(CO)", "note": "The methods disagree on the spin of Fe(CO): in CCSD(T) the triplet, at the anion's structure, is 0.06 eV below the relaxed quintet that is given, in electronic energy. The methods disagree on the spin of Fe(CO): the triplet is lower in ωB97M-V, by up to 0.18 eV. The relaxed Fe(CO) is taken as the quintet in every method.", "ωB97M-V": 11.9}, {"member": "FeI(CO)", "ωB97M-V": 13.3}, {"member": "FeI2(CO)", "ωB97M-V": 17.5}]}]}